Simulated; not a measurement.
{"formula": "Sn2P2Se6", "space_group": "P2_1/c", "property": "relaxed structure and ground state", "method": {"name": "PBEsol", "program": "VASP 6.6.1", "in_general": "The crystal is relaxed with density functional theory in VASP, a plane-wave PAW code, using PBEsol, a GGA functional, with spin. DFT starts from a learned potential's guess (PET-MAD or PET-OMat) where that lies near the starting structure, and from the starting structure too where the guess goes far. A few collinear magnetic orders are tried wherever a moment survives, and the relaxation keeps the starting symmetry unless such an order lowers it. All this is at 0 K, for perfectly ordered crystals, without zero-point energy, spin–orbit coupling, a Hubbard U or long-range dispersion forces. VASP gives the energies, forces and stresses, and our own optimiser moves the atoms and the cell, with the stress corrected for the finite cutoff."}, "notes": ["Its formula, as written here, counts as 2 formula units."], "structure": {"cell": {"a": 6.838, "b": 7.633, "c": 11.499, "beta": 124.95}, "sites": [["Sn", "4e", 0.2046, 0.1186, 0.2348], ["P", "4e", 0.1296, 0.6066, 0.0654], ["Se", "4e", 0.1108, 0.1911, 0.9446], ["Se", "4e", 0.2819, 0.7028, 0.9528], ["Se", "4e", 0.3867, 0.0122, 0.7753]], "relaxed_in": "PBEsol", "starting_structure": "a measured one from the Crystallography Open Database", "before_relaxation": {"space_group": "P2_1/c", "cell": {"a": 6.81, "b": 7.679, "c": 11.706, "beta": 124.47}, "sites": [["Sn", "4e", 0.2158, 0.1251, 0.254], ["P", "4e", 0.1249, 0.6062, 0.0649], ["Se", "4e", 0.1083, 0.1916, 0.944], ["Se", "4e", 0.2862, 0.6979, 0.9585], ["Se", "4e", 0.3787, 0.0075, 0.7693]]}}, "values": {"volume_Å3_per_atom": 24.6, "density_g_per_cm3": 5.22, "formation_energy_eV_per_atom": -0.247, "band_gap_eV": 1.12, "least_direct_gap_eV": 1.32, "magnetic_order": "none"}, "measured": ["Measured at an unlisted temperature: a = 6.810 Å, b = 7.679 Å, c = 11.706 Å and β = 124.47° (Soviet Physics, Crystallography 33, 761, 1988; COD 1540830). The relaxed volume is 2.5% smaller. In the measured cell, the relaxed fractional coordinates put every atom within 0.20 Å of its measured place."], "notes_on_the_results": {"notes": ["Relaxed Sn₂P₂Se₆ (its formula unit is taken as SnPSe₃): space group P2_1/c, 20 atoms in the primitive cell, 24.60 Å³ per atom, 5.22 g/cm³", "Neighbours: Sn has 8 Se at 3.01 to 3.35 Å. P has 3 Se (1 at 2.20 and 2 at 2.21 Å) and 1 P at 2.24 Å. Se1 has 1 P at 2.21 Å and 3 Sn (2 at 3.07 and 1 at 3.18 Å). Se2 has 1 P at 2.20 Å and 3 Sn (1 at 3.06, 1 at 3.33 and 1 at 3.35 Å). Se3 has 1 P at 2.21 Å and 2 Sn at 3.01 and 3.03 Å. The shortest Sn–P distance is 3.54 Å.", "DFT ends in this structure both from the starting structure and from a learned potential's guess.", "Formation energy: −0.247 eV per atom, from white Sn (space group I4_1/amd; PBEsol puts this form 30 meV per atom lower than grey Sn), black P (space group Cmce; measured enthalpies usually start from red P or else from white P, which lies higher) and trigonal Se (space group P3_121).", "Magnetism: no moments survive from a start with parallel spins.", "Band gap (PBEsol): 1.12 eV, indirect, from a point near k = (0, 0.33, 0) to a point near k = (0.38, 0, −0.62). The least direct gap is 1.32 eV, at a point near k = (0.42, 0, −0.64). Here k is in the reciprocal axes of the conventional cell."]}, "run_times": {"this_calculation": ["VASP, PBEsol single point, 2 runs (20 atoms, 12 k-points, spin-polarised, light settings): 64 to 67 s each on 32 vCPUs (AMD EPYC).", "The learned potential PET-OMat, finite-difference Hessian to precondition DFT's relaxation, 3 runs (20 atoms): 11 s each on 4 vCPUs (AMD EPYC), summing to 33 s.", "VASP, PBEsol relaxation, 3 runs (20 atoms): from 2.7 min (8 k-points, 6 steps) to 9.0 min (54 k-points, 5 steps) on 32 vCPUs (AMD EPYC), summing to 17 min.", "VASP, PBEsol single point with band energies (20 atoms, 24 k-points, bands at 165 k-points): 12 min on 32 vCPUs (AMD EPYC).", "Together these used 17 vCPU-hours."]}}